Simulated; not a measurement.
{"formula": "PtSnF6", "space_group": "C2/m", "property": "orbital make-up of the electronic states", "method": {"name": "r²SCAN+rVV10, with Löwdin's projections of the states", "program": "our DFT code", "known_error": "In our tests on 61 crystals, our DFT code and VASP agreed within 0.05 eV on a centre and 1 point on a share nine times in ten, but another choice of orbitals often changes a share by 10 to 60% of itself, and typically moves a centre by 0.1 eV, or by 0.3 for an early metal's d and 0.7 for a metal's p."}, "notes": ["Our DFT code projects the states on free atoms' orbitals, made orthogonal by Löwdin's method, and our own script averages over energy, so counts and shares are approximate.", "A shell's centre is the mean energy of the middle 80% of its filled states, over all its element's atoms, and its marks are the means around their 10% and 90% points. Its count includes its share of the bonds, so a formally empty shell has one too.", "What a shell has below the lowest energy that is counted, as in the 2s bands of N, O and F, is left out, so its count can be short.", "Energies are from the valence-band top, and states are counted down to −12 eV, or −17 for Sn 5s. A shell may have gaps between its marks, so its centre is a mean and needn't be a level. Weight in a distant band can pull a mark far out, and the centre too.", "The shares of the highest filled and the lowest empty state are means over any states that are degenerate with them. Those within 0.3 eV can differ, since a flatter band nearby can outweigh that state.", "The rest of the states lies in shells that aren't named, such as most elements' outer s, or in no orbital, as between the atoms. Most metals' empty p shells aren't projected on, so their neighbours' counts and shares take in part of that weight.", "These states are calculated without spin–orbit coupling, which would split Pt 5d and Sn 5p.", "The remaining notes are on the crystal's structure and ground state.", "In our tests on compounds of Rh, Ir, Pd, Pt or Au with oxygen or a halogen, the gap in r²SCAN+rVV10 was typically 30 to 50% narrower than HSE06's, which may itself be too wide.", "With spin–orbit coupling a gap in r²SCAN+rVV10 is usually too narrow, so it needn't be nearer the real one than the gap without."], "caution": "The crystal's structure or ground state is in some doubt; see the notes after the results.", "values": {"filled_shells": {"Pt 5d": {"electrons_per_atom": 8.3, "centre_eV": -1.03, "lower_mark_eV": -6.2, "upper_mark_eV": -0.1}, "Sn 5s": {"electrons_per_atom": 0.5, "centre_eV": -8.36, "lower_mark_eV": -9.0, "upper_mark_eV": -4.4}, "Sn 5p": {"electrons_per_atom": 0.7, "centre_eV": -6.04, "lower_mark_eV": -7.8, "upper_mark_eV": -3.3}, "F 2p": {"electrons_per_atom": 5.6, "centre_eV": -4.75, "lower_mark_eV": -7.3, "upper_mark_eV": -2.9}}, "shares_within_0.3_eV_of_the_valence_band_top_percent": {"Pt 5d": 79, "F 2p": 7, "the rest": 13}, "shares_within_0.3_eV_of_the_conduction_band_bottom_percent": {"Pt 5d": 59, "F 2p": 24, "Sn 5s": 9, "Sn 5p": 1, "the rest": 7}, "shares_of_the_highest_filled_state_percent": {"Pt 5d": 81, "F 2p": 8, "the rest": 11}, "shares_of_the_lowest_empty_state_percent": {"Pt 5d": 56, "F 2p": 24, "Sn 5s": 12, "the rest": 8}}, "structure": {"cell": {"a": 8.936, "b": 5.595, "c": 4.811, "beta": 109.67}, "sites": [["Pt", "2a", 0, 0, 0], ["Sn", "2d", 0, 0.5, 0.5], ["F", "4i", 0.3107, 0, 0.595], ["F", "8j", 0.0948, 0.2462, 0.8111]], "relaxed_in": "r²SCAN+rVV10", "starting_structure": "a calculated one from the Alexandria database"}, "ground_state": {"method": "r²SCAN+rVV10", "program": "our DFT code", "energy_above_hull_meV_per_atom": 91, "magnetic_order": "none"}, "notes_on_the_results": {"notes": ["The remaining notes are on the crystal's structure and ground state.", "The crystal's relaxation moved far from the starting structure.", "The crystal's relaxation began in space group P-1 with 8 atoms in the primitive cell, and ended within 0.03 Å of the higher symmetry of space group C2/m."]}, "run_times": {"this_property": ["Our DFT code, r²SCAN+rVV10 single point with density of states (8 atoms, 6×6×6 k-mesh, 12×12×12 k-mesh for the density of states): 24 s on 16 vCPUs (AMD EPYC)."]}}